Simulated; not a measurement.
{"fragment": "Ru(PF2)2", "formula": "RuP2F4", "face": "Ru(0001)", "about": "Part of a network of reactions for the thermal atomic layer deposition of Ru on itself. The slab was cut from the crystal at rev-vdW-DF2's lattice (a = 2.711, c = 4.276 Å), and is 6.4 Å thick, with its lowest 50% of atoms held. In rev-vdW-DF2's tests of this slab with Cl, CO and an adatom, a finer k-mesh than the energies' moved an energy of adsorption by up to 0.01 eV (0.5%), a wider cell (where the site was the same) by 0.01 eV (0.6%), and more held layers by 0.07 eV (3.3%), where the percentages are of those energies' mean size.", "method": "Plane-wave PAW DFT. rev-vdW-DF2 made the structures and vibrations, from starts that learned potentials proposed, and r²SCAN+rVV10, optB88-vdW and RPBE are single points on those structures. optB88-vdW is close kin to rev-vdW-DF2, so their agreement shows little, and RPBE has no dispersion, so it binds large fragments too weakly. A star marks what is adsorbed. Each fragment is alone in its cell on a clean face, where a film that grows is crowded and rough. Energies are electronic, with no zero-point energy unless they say so. The slab is Ru64, with its lowest 32 atoms held, in a cell of 1.02 nm² by 22.5 Å, with a dipole correction. Its k-mesh is 2×2 shifted for structures and 3×3 shifted for energies, which are extrapolated from a Gaussian smearing of 0.2 eV. Each energy had a search for lower electronic states. rev-vdW-DF2's also tested for a magnet, and the other methods have spin only where it found one. Free molecules and solids were relaxed in rev-vdW-DF2 too, in cells and meshes of their own, and each method has one cutoff for them and the slab. Atoms count as bonded within 1.22 times the sum of their covalent radii plus 0.1 Å, and hollows of different stacking aren't told apart. Wavenumbers are with the slab held still, so by the reduced mass the stretch of a bond to one of its atoms is too low, by up to about half where that atom is much the lighter.", "search": "The learned potential PET-MAD relaxed 112 starts, which were made by docking it at random sites. It then tried 96 changes to the lowest. Another learned potential relaxed 144 more starts. DFT relaxed 5 of the proposed structures.", "known_errors": ["Against 9 binding energies of H, O and small molecules on Ru, Rh and Ir, derived from measurements, the mean absolute error was 0.33 eV (29% of the mean size) in rev-vdW-DF2, 0.49 (43%) in r²SCAN+rVV10, 0.33 (29%) in optB88-vdW and 0.29 (25%) in RPBE. In rev-vdW-DF2, all of them were too strong. RPBE's error is mostly that of NH₃ and two alkanes, which it binds too weakly or not at all. In rev-vdW-DF2, 7 differences between them of over 0.2 eV (0.61 on average) were 25% off, and 100% had the right sign. So rev-vdW-DF2 missed our pass mark (0.2 eV and 25%, with differences under 50% off and 85% right in sign). Trends between faces are barely tested. No measured case had a halogen, a precursor or a large ligand, or was on Mo or a compound.", "In all 26 whole reactions that were checked against tabulated enthalpies (of metal halides, carbonyls and RuO₄), all four methods put the way from the gaseous precursor to the film too far uphill, by a mean 1.6 to 1.9 eV a molecule (47% to 57% of the mean size). Their spread doesn't show this error, and how it's shared among the steps is unknown.", "A random 75 early fragments were searched again, about three times as hard and from another seed. In rev-vdW-DF2 that found a state over 0.1 eV lower (3% of a mean formation energy) in 6 of them, by at most 0.8 eV. The larger ones among them had had about 50 to 65 starts on PET-MAD, where later ones have 112."], "first_starts_that_became_something_else_on_PET-MAD": {"Ru(PF2)(PF)F*": 6, "Ru(PF2)(PF)* + F*": 4, "Ru(PF2)P* + 2 F*": 3, "Ru(PF2)F* + PF*": 1, "others": 2}, "formation_energy_eV": {"reaction": "Ru(solid) + 4 HF(g) + 2 PH3(g) → Ru(PF2)2* + 5 H2(g)", "rev-vdW-DF2": -4.44, "r²SCAN+rVV10": -4.98, "optB88-vdW": -4.55, "RPBE": -2.91, "range": "2.07 eV, 49% of their mean size (0.54 eV without RPBE)", "signs": "agree"}, "in_rev-vdW-DF2": {"bonded": "Ru to 3 Ru; P to 3 Ru (×2)", "bonds_to_the_slab_Å": {"Ru1–Ru(s)": [2.58, 2.58, 2.81], "P3–Ru(s)": [2.27, 2.72, 2.84], "P6–Ru(s)": [2.27, 2.72, 2.83]}, "own_bonds_Å": {"Ru1–P3": 2.27, "F2–P3": 1.61, "P3–F4": 1.63, "Ru1–P6": 2.27, "F5–P6": 1.61, "P6–F7": 1.63}, "bader_charge_e": -0.24, "bader_charges_e": {"Ru1": 0.03, "F2": -0.79, "P3": 1.44, "F4": -0.79, "F5": -0.79, "P6": 1.45, "F7": -0.79}, "work_function_eV": {"clean": 5.3, "with_it": 5.49}, "d_band_centre_of_the_bonded_atoms_when_clean_eV": -1.46, "largest_move_of_a_slab_atom_Å": 0.06, "wavenumbers_cm-1": "39 47 74 94 113 128 161 163 164 170 181 212 219 367 376 377 389 690 701 724 753", "poses_and_their_eV_above_it_on_the_structures_mesh": [["Ru to 3 Ru; P to 3 Ru (×2)", 0.0], ["Ru to 4 Ru; P to 3 Ru (×2)", 0.05], ["Ru to 3 Ru; P to 3 Ru (×2)", 0.12], ["Ru to 4 Ru; P to 1 Ru (×2)", 0.17], ["Ru to 4 Ru; P to 1 Ru; P to 3 Ru", 0.21]], "structure_Å": "Ru1 0.00 0.00 2.15; F2 1.58 -2.65 3.02; P3 0.35 -2.24 2.06; F4 -0.79 -2.68 3.15; F5 3.08 -0.03 3.02; P6 2.11 0.83 2.06; F7 1.92 2.03 3.14; Ru(s) -1.08 -0.93 0.00; Ru(s) 1.60 -0.92 0.04; Ru(s) 0.26 1.40 0.00; Ru(s) 0.28 -3.30 0.05; Ru(s) 3.00 1.41 0.05"}, "run_times": ["a search for a fragment's poses with the learned potential PET-MAD (71 atoms): 724 s on 16 vCPUs (AMD EPYC).", "relaxations with a learned potential, and not DFT (71 atoms): 35 s on one shared H100.", "rev-vdW-DF2 relaxation of a slab, 6 runs (64 to 71 atoms): 29 to 165 s each on 16 vCPUs (AMD EPYC).", "rev-vdW-DF2 single point on a slab, with a search for lower electronic states, 4 runs (64 to 71 atoms): 16 to 366 s each on 16 vCPUs (AMD EPYC).", "r²SCAN+rVV10 single point on a slab, with a search for lower electronic states, 2 runs (64 to 71 atoms): 130 to 204 s each on 16 vCPUs (AMD EPYC).", "optB88-vdW single point on a slab, with a search for lower electronic states, 2 runs (64 to 71 atoms): 32 to 67 s each on 16 vCPUs (AMD EPYC).", "RPBE single point on a slab, with a search for lower electronic states, 2 runs (64 to 71 atoms): 24 to 49 s each on 16 vCPUs (AMD EPYC).", "rev-vdW-DF2 force constants of an adsorbate by finite differences in the DFT code, 2 runs (71 atoms): 297 to 448 s each on 16 vCPUs (AMD EPYC)."]}